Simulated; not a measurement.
{"formula": "MgNi(OH)2Cl2", "space_group": "P3m1", "property": "band gap", "method": {"name": "HSE06, without phonons or spin–orbit coupling", "program": "dft", "known_error": "In our tests on 44 magnetic insulators of 3d metals, HSE06 missed the measured gap, mostly an edge of absorption, by 0.7 eV on average, and was usually too wide."}, "notes": ["The least direct gap is taken within one spin.", "HSE06's band edges were sought on its k-mesh, at points where the ground state's bands lie at or near their edges, and where its own levels pointed to a narrower gap. So a place that symmetry doesn't fix is usually taken from those bands, and is only rough.", "Excitations within a partly filled d shell can absorb light far below this gap.", "Coordinates of k are in the reciprocal axes of the conventional cell.", "The remaining notes are on the crystal's structure and ground state.", "r²SCAN+U+rVV10 can choose the wrong magnetic order, or give one to a crystal that really has none."], "caution": "The crystal's structure or ground state is in some doubt; see the notes after the results.", "values": {"band_gap_eV": 4.5, "gap_type": "between opposite spins", "valence_top_at": "A", "conduction_bottom_at": "H", "least_direct_gap_eV": 5.02, "least_direct_gap_at": "near k = (0, 0.16, 0.37)", "sizes_of_the_largest_moments_within_atomic_spheres_μB": {"Ni": 1.7, "Cl": 0.11}}, "structure": {"cell": {"a": 3.317, "c": 10.347}, "sites": [["Mg", "1a", 0, 0, 0], ["Ni", "1b", "1/3", "2/3", 0.4943], ["O", "1c", "2/3", "1/3", 0.0786], ["O", "1c", "2/3", "1/3", 0.5751], ["H", "1c", "2/3", "1/3", 0.1721], ["H", "1c", "2/3", "1/3", 0.6687], ["Cl", "1a", 0, 0, 0.3495], ["Cl", "1b", "1/3", "2/3", 0.843]], "relaxed_in": "r²SCAN+U+rVV10 (U = 2.4 eV on Ni)", "starting_structure": "a calculated one from the Open Quantum Materials Database"}, "ground_state": {"method": "r²SCAN+U+rVV10", "program": "dft", "energy_above_hull_meV_per_atom": 40, "band_gap_eV": 3.37, "magnetic_order": "ferromagnetic", "kind_of_order_is_decided_in_this_method": false}, "notes_on_the_results": {"notes": ["The valence top is in the majority spin, and the conduction bottom in the other.", "The remaining notes are on the crystal's structure and ground state.", "The magnetic order is undecided, since the lowest states are too close to rank with confidence."]}, "run_times": {"this_property": ["HSE06 single point with band energies (8 atoms, 72 k-points, bands at 4 k-points, spin-polarised): 29 s on 16 vCPUs (Intel Xeon)."]}}